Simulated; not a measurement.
{"formula": "Cs2LiAlH6", "space_group": "P-3m1", "property": "Bader charges", "method": {"name": "r²SCAN, with Bader's analysis of the density", "program": "our DFT code", "known_error": "In our tests on over 100 crystals, our DFT code's and VASP's mean charges of an element differed by 0.01 e in the median, and by about 0.3 e at most, in perchlorates, where our DFT code's match a calculation with all the electrons."}, "notes": ["A Bader charge is not an oxidation state: in a salt it's usually smaller, and in an alloy it also counts how the atoms share the space.", "Our own script averages the atoms' charges, and gives any maximum of the density on a bond between two like atoms of a non-metal or metalloid to those atoms.", "The remaining notes are on the crystal's structure and ground state.", "The gap in r²SCAN is typically 20 to 30% too narrow, by our tests."], "structure": {"cell": {"a": 6.175, "c": 4.92}, "sites": [["Cs", "2d", "1/3", "2/3", 0.2458], ["Li", "1a", 0, 0, 0], ["Al", "1b", 0, 0, 0.5], ["H", "6i", 0.1311, 0.8689, 0.7175]], "relaxed_in": "r²SCAN", "starting_structure": "a calculated one, made by putting other elements into a structure from the Materials Project or the Crystallography Open Database and relaxing it with the learned potential PET-OMat"}, "values": {"mean_charges_e": {"Cs": 0.8, "Li": 0.87, "Al": 2.33, "H": -0.8}, "mean_basin_volumes_Å3": {"Cs": 37.2, "Li": 3.5, "Al": 4.6, "H": 13.3}}, "ground_state": {"method": "r²SCAN", "program": "our DFT code", "energy_above_hull_meV_per_atom": 0, "magnetic_order": "none"}, "run_times": {"this_property": ["Our DFT code, r²SCAN single point with Bader charges (10 atoms, 252 k-points): 8 s on 4 vCPUs (Intel Xeon)."]}}